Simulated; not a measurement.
{"formula": "Rb2KNpSe4", "space_group": "P2/m", "property": "magnetic ground state among collinear orders", "method": {"name": "r²SCAN+rVV10", "program": "dft", "known_error": "On compounds of Ce, Yb and the actinides in our tests, it told rightly whether a magnet has a net moment or is an antiferromagnet in 29 of 41, and gave moments to 30 of 43 that have no magnetic order."}, "notes": ["The moments are spins alone, and a site's is that within a sphere whose radius is about 0.4 of its atom's shortest bond.", "A label such as Se1 counts that element's sites, in the structure's order.", "The values with spin–orbit coupling rest on a further run, with no atom moved and the spins started along c. All the others leave it out. A small change in an actinide's spin doesn't show that the coupling matters little.", "A partly filled 5f shell has several states in r²SCAN, and a calculation can end in one that is up to 0.1 eV per atom above the lowest, with another gap and another ranking of the magnetic orders.", "The moments on neptunium are the spins alone, without the orbital moment, which opposes the spin and is usually as large or larger. The real moments on neptunium, and their order, may be quite different, or they may vanish.", "r²SCAN puts the filled 5f levels of neptunium too high and the empty ones too low, so the real gap may be much wider than r²SCAN's."], "caution": "Some of these results are doubtful; see the notes after them.", "values": {"magnetic_order": "antiferromagnetic", "kind_of_order_is_decided_in_this_method": true, "net_moment_μB_per_formula_unit": 0.0, "site_moments_μB": {"Np": [2.65, -2.65], "Se1": [0.18, -0.18], "Se2": [0.11, -0.11]}, "with_spin_orbit": {"sizes_of_spin_moments_μB": {"Np": 2.44, "Se": 0.12}}, "without_it_on_the_same_k_points": {"sizes_of_spin_moments_μB": {"Np": 2.65, "Se": 0.15}}}, "structure": {"cell": {"a": 7.856, "b": 4.345, "c": 8.172, "beta": 107.94}, "sites": [["Rb", "1a", 0, 0, 0], ["Rb", "1e", 0.5, 0.5, 0], ["K", "1f", 0, 0.5, 0.5], ["Np", "1g", 0.5, 0, 0.5], ["Se", "2m", 0.289, 0, 0.699], ["Se", "2n", 0.2976, 0.5, 0.3025]], "relaxed_in": "r²SCAN+rVV10", "starting_structure": "a calculated one from the Alexandria database"}, "ground_state": {"method": "r²SCAN+rVV10", "program": "dft", "energy_above_hull_meV_per_atom": 78}, "notes_on_the_results": {"notes": ["By their coarse meshes of k-points, the list's energies can be several meV off.", "Spins are parallel out to 4.34 Å, and opposed in all of the Np–Np pairs at 7.86 Å and in all at 8.17 Å. The spins form alternating (1 0 −1) layers, 6.5 Å apart.", "This is the lowest state found from nine collinear starts. The list's distances and energies, per Np, are from rougher runs with fewer k-points, on the structure relaxed from parallel spins. With the full k-points, and relaxed only where that promised a gain, this state lies 3.6 meV per Np below parallel spins. Relaxing this order promised next to no gain, so its structure is the one to which the parallel start relaxed. The list leaves out further states, from +41 up."]}}